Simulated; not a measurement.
{"material": "amorphous SiO₂/largely crystalline HfO₂ with an oxide layer of 50% Mg and 50% Sr, at 10.9×10¹⁴ cations/cm²", "family": "thinner and thicker dipole layers between amorphous silica and largely crystalline hafnia", "design": {"dopant": "Mg", "codopant": "Sr", "share": 50, "cations": 12}, "added_cations_1e14_per_cm2": {"Mg": 5.44, "Sr": 5.44}, "method": "Learned potentials made this structure. NEP89 quenched the two films, and PET-MAD relaxed them, and then, with every mass set to 25 u, melted the middle of the stack at 5000 K, held it at 3200 K for 4.5 ps, cooled it to 1400 K in 9 ps and then to 100 K, and relaxed it. r²SCAN at 500 eV (PAW, Γ point, dipole correction) then relaxed it for up to 12 steps, towards 0.12 eV/Å. Atoms tagged 0 stayed where the potentials put them, and those tagged 2 moved as one body. The undoped stacks' and crystalline oxides' values were calculated beforehand in the DFT code, with the same PAW files. A threshold shift is the vacuum step of a blank, which is the same stack with a layer of HfO₂, less this stack's. The blank's layer has as many cations as this one. What HSE06 adds to the blank is taken from a blank with eight. No cell was tested for whether bonds still join the silica to the hafnia.", "check_against_measurements": "At this dose the method failed its check. With La, Al and Y, mean shifts from the blank were 0.37 V off, where predicting no shift gives 0.29, though the three came out in the measured order. From the stack with no layer, which wasn't the check's zero, they were 0.20 V off. The measured values were interpolated or scaled from other doses, and the other elements and quantities are unchecked at this one. Measured with Mg alone, in other stacks: −0.2 V (Ritzenthaler et al., ICICDT 2015) and −0.5 V (Sato et al., VLSI Symposium 2008), both at unknown doses. Measured with Sr alone, in other stacks: the most negative of five caps of unknown dose (Kirsch et al., Applied Physics Letters, 2008), whose shifts were 0.25 to 0.6 V in size (Sivasubramani et al., VLSI Symposium 2007).", "limits": "There is no silicon channel, gate metal or fixed charge, and the layer was put at the interface by hand. The potentials have no explicit long-range electrostatics. PET-MAD's energies favour large dipoles more than r²SCAN's do, so it probably exaggerates differences between layers. The slab's free faces can set its gap. The melt's height is fixed by an assumed volume for each oxide, which the added thickness mostly repeats.", "note": "This is one small glass. Its step scatters from glass to glass by 0.6 to 1.2 V, depending on the layer, so only the mean of many is a prediction. A state's shares are as the DFT code divides it among the atoms, and another division would give other shares.", "zero_of_the_shifts": "The blank only adds HfO₂ to HfO₂, which should shift nothing, yet its vacuum step lies 0.41 ± 0.05 V from that of the stack with no layer, for an unknown cause. So the zero of these shifts is unsure by about that much, and those from the blank were mostly more negative than the measured ones.", "threshold_shift_of_all_cells_V": {"mean": -1.234, "standard_error": 0.091, "cells": 128, "mean_from_the_stack_with_no_layer": -0.824}, "r2SCAN": {"vacuum_step_hafnia_less_silica_eV": -0.807, "slab_gap_eV": 3.791, "highest_filled_state_shares": {"O": 0.93, "Si": 0.0, "Hf": 0.02, "Sr": 0.04, "Mg": 0.01}, "lowest_empty_state_shares": {"O": 0.4, "Si": 0.0, "Hf": 0.59, "Sr": 0.0, "Mg": 0.0}, "threshold_shift_V": -0.941, "largest_force_left_eV_per_angstrom": 0.103, "dopants": {"Mg": {"effective_coordination_number": 4.31, "oxygen_bond_angstrom": 2.017, "share_of_its_oxygens_on_Si": 0.6, "share_of_its_oxygens_on_Hf": 0.52}, "Sr": {"effective_coordination_number": 4.89, "oxygen_bond_angstrom": 2.517, "share_of_its_oxygens_on_Si": 0.54, "share_of_its_oxygens_on_Hf": 0.58}}, "Si_O_Si_bridges": 39, "oxygens_on_one_Si": 18, "O_O_bonds": 0}, "structure_from_the_learned_potentials": {"cell_angstrom": [10.5, 10.5, 30.0], "elements": "O Si O O O Si Si Si Si O O Si O O O O Si O O O O O O Si O Si O O O O O Si O O O O Si O O Si O O Si O Si Si O O O Si Si Si Si O Si Si O Si O O O Si Si O O O O O O O O O O Hf O O O Hf Hf Hf O O O Hf O O O O Hf Hf Hf Hf O Hf Hf O O O O O Hf Hf O O O Hf Hf Hf O O O O O O O Hf O O O O O O O Hf O O Hf Hf Hf O O Hf O O O O Hf O O O O O O Hf O O O O Sr Mg O O Mg Mg O O Mg Mg O Sr Sr Mg Sr O Sr O O Sr", "tags": "100111011111110000011000110101110111101010111000010100011101000001110001222211122121211111112122112221212221222211121112211212122111221122112212111111111111111111111111", "positions_angstrom": [[4.493, 10.01, 12.949], [4.524, 10.298, 5.993], [1.972, 4.996, 6.539], [3.285, 8.528, 11.487], [2.21, 2.563, 10.26], [1.251, 1.853, 11.408], [3.104, 3.962, 7.11], [3.05, 3.951, 10.118], [5.16, 9.048, 11.685], [0.908, 8.506, 10.433], [2.216, 6.268, 16.172], [2.15, 9.499, 10.825], [4.697, 6.227, 10.045], [7.534, 2.224, 11.196], [4.598, 0.019, 7.631], [3.506, 0.895, 5.33], [0.924, 6.164, 7.005], [7.426, 4.479, 6.386], [9.435, 8.549, 8.703], [2.404, 4.99, 11.187], [6.716, 9.529, 12.061], [1.912, 10.171, 6.935], [0.801, 6.593, 8.574], [9.848, 1.529, 6.338], [2.912, 10.383, 9.702], [9.963, 0.984, 17.279], [3.828, 8.836, 5.769], [8.841, 0.399, 12.602], [4.62, 3.964, 6.442], [5.328, 6.604, 16.643], [5.517, 4.804, 12.558], [10.417, 7.584, 9.51], [3.237, 8.404, 8.288], [4.06, 0.583, 15.27], [10.011, 2.549, 17.924], [0.812, 5.652, 13.932], [4.887, 0.807, 13.912], [7.57, 10.186, 7.587], [10.248, 1.797, 10.85], [2.565, 8.672, 6.813], [7.767, 9.224, 14.506], [9.697, 3.078, 6.744], [8.752, 1.215, 11.142], [5.412, 7.412, 12.155], [6.463, 6.082, 12.243], [2.15, 1.126, 6.213], [9.974, 0.565, 7.651], [9.91, 5.659, 6.621], [6.497, 2.114, 6.974], [5.543, 4.944, 9.869], [7.138, 0.727, 6.403], [7.52, 10.234, 13.292], [8.919, 4.444, 7.092], [8.658, 4.427, 8.711], [4.135, 9.626, 8.916], [8.798, 5.1, 10.227], [5.249, 9.33, 10.049], [1.98, 6.616, 14.58], [6.092, 4.233, 8.589], [1.62, 0.245, 11.771], [2.488, 2.455, 7.109], [8.942, 10.105, 8.469], [6.124, 3.7, 7.045], [1.508, 7.546, 6.331], [8.492, 1.073, 5.558], [7.066, 5.384, 10.707], [8.595, 0.138, 9.936], [9.355, 6.639, 10.275], [3.309, 4.565, 8.575], [6.03, 0.002, 5.457], [0.724, 1.404, 5.48], [4.66, 3.631, 10.507], [3.6, 2.719, 22.852], [5.35, 3.835, 23.133], [0.104, 5.246, 22.651], [5.344, 5.206, 24.602], [8.504, 6.424, 20.631], [7.155, 1.755, 20.913], [7.085, 5.032, 20.297], [7.103, 1.252, 24.243], [7.101, 10.496, 22.661], [10.491, 7.231, 18.897], [1.849, 10.456, 24.615], [4.026, 4.109, 13.971], [7.098, 7.97, 22.844], [5.358, 9.071, 20.971], [1.89, 9.478, 20.92], [5.359, 4.417, 15.268], [3.973, 5.128, 16.807], [3.802, 10.164, 20.373], [0.098, 6.409, 20.697], [4.493, 2.738, 19.54], [3.589, 5.246, 22.651], [10.156, 2.833, 19.889], [8.854, 3.834, 23.136], [8.847, 5.209, 24.603], [5.634, 6.54, 20.203], [4.726, 3.601, 17.777], [8.856, 10.457, 24.613], [5.351, 10.457, 24.616], [5.348, 9.087, 23.143], [3.663, 5.71, 20.5], [3.597, 10.495, 22.659], [0.489, 1.04, 16.036], [0.103, 2.719, 22.854], [3.594, 6.497, 24.237], [1.851, 3.837, 23.14], [0.044, 10.296, 20.432], [0.102, 10.497, 22.655], [0.097, 7.971, 22.847], [5.354, 2.399, 24.662], [1.843, 7.65, 24.666], [8.511, 3.563, 21.041], [5.756, 9.246, 16.818], [8.894, 1.114, 20.288], [3.602, 1.25, 24.243], [7.441, 5.226, 18.406], [5.402, 4.027, 21.067], [9.211, 5.477, 16.409], [1.853, 2.399, 24.67], [5.348, 7.647, 24.665], [3.741, 9.022, 18.58], [8.398, 0.827, 16.914], [7.096, 6.5, 24.232], [9.193, 8.218, 16.646], [7.093, 5.245, 22.647], [5.303, 7.718, 18.286], [8.849, 9.087, 23.139], [0.103, 1.248, 24.243], [5.196, 1.241, 20.872], [2.038, 6.687, 20.96], [8.792, 6.753, 17.915], [7.105, 2.72, 22.849], [8.844, 7.649, 24.664], [0.035, 10.371, 18.383], [3.661, 6.215, 18.536], [1.846, 9.087, 23.14], [3.596, 7.97, 22.852], [4.494, 2.229, 13.168], [3.365, 6.196, 13.734], [1.847, 5.207, 24.613], [8.852, 2.4, 24.67], [1.001, 1.597, 20.459], [0.096, 6.501, 24.236], [9.017, 9.066, 21.073], [7.528, 6.453, 13.304], [6.52, 0.921, 13.914], [1.377, 2.671, 12.788], [1.378, 8.36, 17.421], [0.743, 4.525, 12.314], [6.683, 2.728, 19.286], [9.581, 4.378, 11.367], [7.268, 8.096, 20.641], [5.931, 2.84, 11.9], [2.99, 3.899, 20.142], [0.272, 4.68, 19.863], [4.354, 0.019, 17.202], [3.553, 6.57, 11.622], [7.277, 8.063, 18.63], [9.392, 7.196, 14.523], [1.692, 0.214, 14.266], [7.733, 9.534, 16.63], [5.623, 7.889, 14.736], [3.75, 1.028, 18.785], [7.195, 3.389, 16.943], [2.849, 3.864, 15.491], [1.535, 8.182, 14.581], [0.534, 3.974, 16.086]]}, "structure_after_r2SCAN": {"cell_angstrom": [10.5, 10.5, 30.0], "elements": "O Si O O O Si Si Si Si O O Si O O O O Si O O O O O O Si O Si O O O O O Si O O O O Si O O Si O O Si O Si Si O O O Si Si Si Si O Si Si O Si O O O Si Si O O O O O O O O O O Hf O O O Hf Hf Hf O O O Hf O O O O Hf Hf Hf Hf O Hf Hf O O O O O Hf Hf O O O Hf Hf Hf O O O O O O O Hf O O O O O O O Hf O O Hf Hf Hf O O Hf O O O O Hf O O O O O O Hf O O O O Sr Mg O O Mg Mg O O Mg Mg O Sr Sr Mg Sr O Sr O O Sr", "tags": "100111011111110000011000110101110111101010111000010100011101000001110001222211122121211111112122112221212221222211121112211212122111221122112212111111111111111111111111", "positions_angstrom": [[4.527, 10.04, 12.892], [4.524, 10.298, 5.993], [1.972, 4.996, 6.539], [3.302, 8.529, 11.476], [2.233, 2.555, 10.259], [1.263, 1.85, 11.402], [3.104, 3.962, 7.11], [3.064, 3.946, 10.114], [5.205, 9.053, 11.675], [0.912, 8.506, 10.439], [2.384, 6.311, 16.119], [2.162, 9.496, 10.83], [4.718, 6.237, 10.015], [7.561, 2.244, 11.157], [4.598, 0.019, 7.631], [3.506, 0.895, 5.33], [0.924, 6.164, 7.005], [7.426, 4.479, 6.386], [9.435, 8.549, 8.703], [2.427, 4.993, 11.172], [6.766, 9.51, 12.068], [1.912, 10.171, 6.935], [0.801, 6.593, 8.574], [9.848, 1.529, 6.338], [2.914, 10.382, 9.697], [10.083, 1.022, 17.247], [3.828, 8.836, 5.769], [8.874, 0.431, 12.584], [4.62, 3.964, 6.442], [5.486, 6.605, 16.62], [5.582, 4.807, 12.513], [10.422, 7.589, 9.512], [3.237, 8.404, 8.288], [4.11, 0.545, 15.247], [10.123, 2.569, 17.924], [0.906, 5.632, 13.922], [4.933, 0.797, 13.891], [7.57, 10.186, 7.587], [10.273, 1.799, 10.814], [2.565, 8.672, 6.813], [7.898, 9.212, 14.487], [9.697, 3.078, 6.744], [8.777, 1.228, 11.123], [5.452, 7.414, 12.121], [6.514, 6.097, 12.218], [2.15, 1.126, 6.213], [9.974, 0.565, 7.651], [9.91, 5.659, 6.621], [6.497, 2.114, 6.974], [5.562, 4.952, 9.871], [7.138, 0.727, 6.403], [7.586, 10.219, 13.288], [8.919, 4.444, 7.092], [8.658, 4.427, 8.711], [4.135, 9.626, 8.916], [8.811, 5.101, 10.222], [5.264, 9.346, 10.04], [2.076, 6.617, 14.538], [6.092, 4.233, 8.589], [1.629, 0.244, 11.767], [2.488, 2.455, 7.109], [8.942, 10.105, 8.469], [6.124, 3.7, 7.045], [1.508, 7.546, 6.331], [8.492, 1.073, 5.558], [7.096, 5.399, 10.678], [8.608, 0.135, 9.935], [9.369, 6.639, 10.277], [3.309, 4.565, 8.575], [6.03, 0.002, 5.457], [0.724, 1.404, 5.48], [4.674, 3.634, 10.5], [3.784, 2.741, 22.804], [5.535, 3.858, 23.085], [0.288, 5.268, 22.603], [5.528, 5.229, 24.554], [8.674, 6.452, 20.563], [7.341, 1.769, 20.87], [7.257, 5.062, 20.262], [7.287, 1.275, 24.195], [7.285, 10.518, 22.613], [10.676, 7.275, 18.887], [2.034, 10.479, 24.567], [4.11, 4.128, 13.957], [7.282, 7.992, 22.796], [5.546, 9.103, 20.919], [2.068, 9.493, 20.88], [5.463, 4.464, 15.214], [4.112, 5.147, 16.794], [3.984, 10.192, 20.344], [0.277, 6.456, 20.686], [4.674, 2.754, 19.499], [3.773, 5.269, 22.603], [10.341, 2.864, 19.874], [9.038, 3.857, 23.088], [9.031, 5.232, 24.555], [5.806, 6.57, 20.157], [4.911, 3.639, 17.747], [9.04, 10.479, 24.565], [5.535, 10.48, 24.568], [5.532, 9.11, 23.095], [3.841, 5.73, 20.465], [3.782, 10.517, 22.611], [0.534, 1.202, 15.951], [0.287, 2.742, 22.806], [3.778, 6.52, 24.189], [2.035, 3.859, 23.092], [0.235, 10.316, 20.369], [0.286, 10.52, 22.607], [0.281, 7.994, 22.799], [5.538, 2.422, 24.614], [2.027, 7.672, 24.618], [8.678, 3.584, 20.998], [5.89, 9.244, 16.768], [9.091, 1.135, 20.271], [3.786, 1.272, 24.195], [7.578, 5.269, 18.368], [5.568, 4.06, 21.019], [9.393, 5.463, 16.409], [2.038, 2.422, 24.622], [5.533, 7.67, 24.617], [3.92, 9.042, 18.564], [8.52, 0.816, 16.915], [7.28, 6.522, 24.184], [9.351, 8.207, 16.622], [7.278, 5.268, 22.599], [5.471, 7.73, 18.256], [9.033, 9.11, 23.091], [0.287, 1.271, 24.195], [5.369, 1.273, 20.842], [2.221, 6.7, 20.93], [8.986, 6.759, 17.909], [7.289, 2.743, 22.801], [9.028, 7.672, 24.616], [0.23, 10.407, 18.3], [3.802, 6.268, 18.496], [2.031, 9.11, 23.092], [3.78, 7.993, 22.804], [4.555, 2.232, 13.173], [3.44, 6.191, 13.67], [2.031, 5.23, 24.565], [9.036, 2.422, 24.622], [1.192, 1.614, 20.408], [0.281, 6.524, 24.188], [9.215, 9.074, 21.023], [7.587, 6.468, 13.273], [6.564, 0.878, 13.926], [1.38, 2.67, 12.779], [1.63, 8.308, 17.452], [0.777, 4.533, 12.294], [6.855, 2.736, 19.247], [9.598, 4.376, 11.36], [7.45, 8.128, 20.588], [5.958, 2.84, 11.872], [3.168, 3.928, 20.084], [0.427, 4.719, 19.856], [4.508, 0.035, 17.169], [3.582, 6.574, 11.596], [7.453, 8.097, 18.571], [9.496, 7.172, 14.517], [1.72, 0.178, 14.26], [7.877, 9.511, 16.663], [5.761, 7.879, 14.713], [3.914, 1.054, 18.749], [7.361, 3.432, 16.917], [2.968, 3.871, 15.493], [1.607, 8.173, 14.507], [0.622, 3.855, 15.947]]}, "run_times": ["melt and quench of 2 cells with the learned potential PET-MAD, 64 runs (168 atoms): 3,238 to 5,884 s each on 4 vCPUs (AMD EPYC, Intel Xeon).", "r²SCAN relaxation, 128 runs (168 atoms): 125 to 979 s each on 16 vCPUs (AMD EPYC, Intel Xeon).", "HSE06 single point, 4 runs (168 atoms): 448 to 914 s each on 16 vCPUs (AMD EPYC, Intel Xeon)."]}